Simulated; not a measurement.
{"formula": "La3MnFe8", "space_group": "R3m", "property": "Bader charges", "method": {"name": "r²SCAN, with Bader's analysis of the density", "program": "our DFT code", "known_error": "In our tests on over 100 crystals, our DFT code's and VASP's mean charges of an element differed by 0.01 e in the median, and by about 0.3 e at most, in perchlorates, where our DFT code's match a calculation with all the electrons."}, "notes": ["Sites are numbered by element in the order of the structure's list, and are given only where an element's atoms differ by 0.05 e or more.", "A Bader charge is not an oxidation state: in a salt it's usually smaller, and in an alloy it also counts how the atoms share the space.", "Our own script averages the atoms' charges, and gives any maximum of the density on a bond between two like atoms of a non-metal or metalloid to those atoms.", "Electrons between the atoms, as in an electride, count as an atom's unless the density has a maximum there.", "The remaining notes are on the crystal's structure and ground state.", "r²SCAN puts the magnetic metals Cr, Fe and Co too low in energy beside many of their compounds, so one that has been made can seem unstable, most of all where that element is among its competing phases.", "r²SCAN can give a metal moments that are too large, or that the real one lacks, and can choose the wrong order."], "structure": {"cell": {"a": 5.212, "c": 25.559}, "sites": [["La", "3a", 0, 0, 0], ["La", "3a", 0, 0, 0.1291], ["La", "3a", 0, 0, 0.5101], ["Mn", "3a", 0, 0, 0.6324], ["Fe", "3a", 0, 0, 0.3173], ["Fe", "3a", 0, 0, 0.8187], ["Fe", "9b", 0.1667, 0.8333, 0.904], ["Fe", "9b", 0.1703, 0.8297, 0.3972]], "relaxed_in": "r²SCAN", "starting_structure": "a guess, made by putting other elements into a known structure and scaling its cell"}, "values": {"mean_charges_e": {"La": 0.97, "Mn": 0.27, "Fe": -0.4}, "charges_of_unlike_sites_e": {"Fe1": -0.31, "Fe2": -0.46, "Fe3": -0.38, "Fe4": -0.42}, "mean_basin_volumes_Å3": {"La": 20.4, "Mn": 15.4, "Fe": 15.5}}, "ground_state": {"method": "r²SCAN", "program": "our DFT code", "energy_above_hull_meV_per_atom": 196, "magnetic_order": "ferromagnetic"}, "run_times": {"this_property": ["Our DFT code, r²SCAN single point with Bader charges (12 atoms, 512 k-points, spin-polarised): 65 s on 16 vCPUs (AMD EPYC)."]}}